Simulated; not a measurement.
{"formula": "SrAg4Ga", "space_group": "Cmmm", "property": "relaxed structure and formation energy", "method": {"name": "r²SCAN", "program": "dft", "known_error": "On alloys and other crystals with few anions or none in our tests, it missed measured formation enthalpies by 0.05 eV per atom and volumes by 1.5% on average. Its competing phases and elements may have used one too. Put on one zero, their energies agreed within 0.13 meV per atom in nine of ten, but about one magnetic run in fifty ended in another state."}, "notes": ["A learned potential took the relaxation's first steps, and DFT finished it. No distortion of lower symmetry was looked for, except any that an order of spins or orbitals brings, so the crystal may be unstable against one.", "The hull is built from a list of measured and predicted phases of these elements, in the same method. Most of those were relaxed by a learned potential and then loosely by DFT, which in a few left the potential's cell as it was.", "In our tests the cohesive energies of 22 transition metals missed by 0.4 eV per atom on average, and a compound carries its elements' errors in proportion.", "The states at the Fermi level are averaged over about 0.1 eV.", "A label such as Ag1 counts that element's sites, in the structure's order.", "Our list of phases has no other structure of this formula, so none was compared."], "structure": {"cell": {"a": 5.828, "b": 9.49, "c": 4.562}, "sites": [["Sr", "2a", 0, 0, 0], ["Ag", "4f", 0.25, 0.25, 0.5], ["Ag", "4i", 0, 0.3445, 0], ["Ga", "2c", 0.5, 0, 0.5]], "relaxed_in": "r²SCAN", "before_relaxation": {"source": "a calculated one, made by putting other elements into a structure from the Materials Project or the Crystallography Open Database and relaxing it with the learned potential PET-OMat", "space_group": "Cmmm", "cell": {"a": 5.943, "b": 9.602, "c": 4.58}, "sites": [["Sr", "2a", 0, 0, 0], ["Ag", "4f", 0.25, 0.25, 0.5], ["Ag", "4i", 0, 0.344, 0], ["Ga", "2c", 0.5, 0, 0.5]]}}, "values": {"formation_energy_eV_per_atom": -0.223, "energy_above_hull_meV_per_atom": 17, "cohesive_energy_eV_per_atom": 2.91, "band_gap_eV": 0.0, "states_at_fermi_level_per_eV_per_atom": 0.34, "unenhanced_sommerfeld_coefficient_mJ_per_K2_per_mol_of_atoms": 0.81, "density_g_per_cm3": 7.75, "volume_Å3_per_atom": 21.03, "magnetic_order": "none", "dimensions_of_bonding": 3, "is_polar": false, "nearest_neighbours_Å": {"Ag–Ga": 2.72, "Sr–Ag": 3.27}, "neighbours": {"Sr": "14 Ag (6 at 3.27 and 8 at 3.60 Å) and 4 Ga at 3.70 Å", "Ag1": "2 Ga at 2.78 Å, 6 Ag (4 at 2.85 and 2 at 2.91 Å) and 4 Sr at 3.60 Å [distorted icosahedron]", "Ag2": "2 Ga at 2.72 Å, 7 Ag (4 at 2.85, 1 at 2.95 and 2 at 3.42 Å) and 3 Sr at 3.27 Å", "Ga": "8 Ag (4 at 2.72 and 4 at 2.78 Å) and 4 Sr at 3.70 Å [icosahedron]"}, "lowest_mixture_of_other_formulas": [{"formula": "SrAg5", "space_group": "P6/mmm", "share_of_atoms": 0.5, "formation_energy_eV_per_atom": -0.181, "structure_is_from": "the Materials Project"}, {"formula": "SrGa2", "space_group": "P6/mmm", "share_of_atoms": 0.25, "formation_energy_eV_per_atom": -0.602, "structure_is_from": "the Materials Project"}, {"formula": "Ag", "share_of_atoms": 0.25}], "energy_above_that_mixture_meV_per_atom": 17}, "notes_on_the_results": {"notes": ["The formation energy is relative to fcc Sr (ferromagnetic in r²SCAN, unlike the real metal; the moments lower it by about 8 meV per atom), fcc Ag and α-Ga.", "No lower state came from starting with parallel spins."]}, "run_times": {"relaxation_and_ground_state": ["The learned potential PET-MAD, first guess at the structure, which DFT may not use (6 atoms): 9 s on 4 vCPUs (Intel Xeon).", "r²SCAN single point, 5 runs (6 atoms): from 8 s (72 k-points, spin-polarised) to 22 s (756 k-points) on 4 vCPUs (AMD EPYC), summing to 71 s.", "r²SCAN relaxation (6 atoms, 300 k-points, 4 steps): 20 s on 4 vCPUs (AMD EPYC).", "r²SCAN relaxation (6 atoms, 756 k-points, 4 steps): 13 s on 16 vCPUs (AMD EPYC).", "r²SCAN single point with band energies (6 atoms, 360 k-points, bands at 283 k-points): 10 s on 16 vCPUs (AMD EPYC).", "Together these used 13 vCPU-minutes."]}}